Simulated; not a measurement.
{"formula": "TaGaAl2", "space_group": "I4/mmm", "property": "orbital make-up of the electronic states", "method": {"name": "r²SCAN, with Löwdin's projections of the states", "program": "our DFT code", "known_error": "In our tests on 61 crystals, our DFT code and VASP agreed within 0.05 eV on a centre and 1 point on a share nine times in ten, but another choice of orbitals often changes a share by 10 to 60% of itself, and typically moves a centre by 0.1 eV, or by 0.3 for an early metal's d and 0.7 for a metal's p."}, "notes": ["Our DFT code projects the states on free atoms' orbitals, made orthogonal by Löwdin's method, and our own script averages over energy, so counts and shares are approximate.", "A shell's centre is the mean energy of the middle 80% of its filled states, over all its element's atoms, and its marks are the means around their 10% and 90% points. Its count includes its share of the bonds, so a formally empty shell has one too.", "Energies are from the Fermi level, and states are counted down to −17 eV. A shell may have gaps between its marks, so its centre is a mean and needn't be a level. Weight in a distant band can pull a mark far out, and the centre too.", "Densities of states are of both spins, and are converged to about 5%, except beside narrow peaks and in dips. Those at the Fermi level are averaged over about 0.1 eV, so beside a steep edge they take in its tail.", "The rest of the states lies in shells that aren't named, such as most elements' outer s, or in no orbital, as between the atoms. Most metals' empty p shells aren't projected on, so their neighbours' counts and shares take in part of that weight.", "These states are calculated without spin–orbit coupling, which would split Ta 5d."], "structure": {"cell": {"a": 3.815, "c": 8.59}, "sites": [["Ta", "2a", 0, 0, 0], ["Ga", "2b", 0, 0, 0.5], ["Al", "4d", 0, 0.5, 0.25]], "relaxed_in": "r²SCAN", "starting_structure": "a calculated one from the Open Quantum Materials Database"}, "values": {"filled_shells": {"Ta 5d": {"electrons_per_atom": 4.5, "centre_eV": -2.57, "lower_mark_eV": -6.2, "upper_mark_eV": -0.7}, "Ga 4s": {"electrons_per_atom": 1.1, "centre_eV": -7.05, "lower_mark_eV": -10.4, "upper_mark_eV": -2.6}, "Ga 4p": {"electrons_per_atom": 2.1, "centre_eV": -4.57, "lower_mark_eV": -8.5, "upper_mark_eV": -1.9}, "Al 3p": {"electrons_per_atom": 2.1, "centre_eV": -4.24, "lower_mark_eV": -9.1, "upper_mark_eV": -1.5}}, "states_at_the_fermi_level_per_eV_per_atom": 0.13, "mean_states_per_eV_per_atom_in_ranges_from_the_fermi_level": {"−1.5 to 0 eV": 0.29, "−0.3 to 0 eV": 0.17, "0 to 0.3 eV": 0.089, "0 to 1.5 eV": 0.33}, "shares_at_the_fermi_level_percent": {"Ta 5d": 75, "Ga 4p": 11, "Al 3p": 7, "the rest": 6}, "states_at_the_fermi_level_per_eV_per_atom_of_its_element": {"Ta 5d": 0.38, "Ga 4s": 0.001, "Ga 4p": 0.058, "Al 3p": 0.018}}, "ground_state": {"method": "r²SCAN", "program": "our DFT code", "energy_above_hull_meV_per_atom": 0, "magnetic_order": "none"}, "notes_on_the_results": {"notes": ["Within 1.5 eV of the Fermi level the density of states, per eV and atom and averaged over about 0.1 eV, is highest (0.72) at the upper end of that range. Within 1.5 eV of the Fermi level it is lowest (0.085) at +0.15 eV."]}, "run_times": {"this_property": ["Our DFT code, r²SCAN single point with density of states (4 atoms, 10×10×10 k-mesh, 19×19×19 k-mesh for the density of states): 15 s on 4 vCPUs (AMD EPYC)."]}}